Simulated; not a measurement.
{"material": "monolayer Sb₂Te₃ on Cu(111)", "family": "contacts to monolayer semiconductors", "design": {"channel": "Sb2Te3", "contact": "Cu", "face": null}, "system": "monolayer Sb₂Te₃ on Cu(111)", "channel": "Sb₂Te₃", "contact": "Cu", "contact_structure": "fcc", "contact_face": "(111)", "method": "One unstrained sheet on a slab of the contact, relaxed in r²SCAN+rVV10 by our DFT code, with 0.1 eV of Gaussian smearing, from a structure that the learned potential PET-MAD had chosen and relaxed. The free sheet's HSE06 band edges, with spin–orbit shifts from r²SCAN in VASP, are placed by the electrostatic potential at the sheet's innermost atoms. The values are the cells' weighted mean.", "check_against_measurements": {"summary": "Against published spectra of 18 monolayers on clean conductors (such as those of Bruix et al.), hole barriers were 0.20 eV off (root mean square, and 0.64 at worst), and the change from one channel to another 0.13 eV off, while three monolayer transistors' electron barriers (Xing et al. and Liu et al.) were 0.16 to 0.63 eV under the calculated ones. The change from one contact to another is much less sure: in those spectra it was 0.23 eV off, no better than predicting no change (0.20), and in devices, mostly of thicker flakes that were calculated as one sheet, it was 0.34 eV off against 0.42, a gain that rests on one laboratory's series, with only 5 of 14 large calculated changes measured at half their size or more. One more measured contact gave no result, as its relaxation didn't settle. A later comparison, with one spectrum each of MoSSe, WSSe, PtTe₂, phosphorene, arsenene and PbI₂ (such as that of Sakano et al.), was worse: their hole barriers were 0.38 eV off (0.73 for phosphorene), and a change of channel 0.41 eV, against 0.73 for predicting none. Beyond those, only the dichalcogenides of Mo and W, PtSe₂, InSe and GaSe were compared. The other properties, the metallic compounds and most of the other contacts weren't.", "properties": {"electron barrier": {"bar": "missed, with an error of 0.23 eV in a change of contact in spectra, against 0.20 for predicting no change, though it met the bar in devices and, over all the spectra, for a change of channel", "least_change_taken_as_resolved": "0.45 eV"}, "hole barrier": {"bar": "missed, with an error of 0.23 eV in a change of contact in spectra, against 0.20 for predicting no change, though it met the bar in devices and, over all the spectra, for a change of channel", "least_change_taken_as_resolved": "0.45 eV"}}, "failed": {"a barrier's change between two contacts, against spectra": "an error in a change of 0.23 eV, against a bar of 0.40 and 0.20 for predicting no change, though it beat that against devices"}}, "limits": "This is an ideal, clean and static contact to an undoped sheet, unlike a metal that is evaporated straight onto one. The free sheet's edges are moved rigidly, which leaves out the contact's screening of the gap and the mixing of their states. Barriers read from transistors can be far lower. Only pure Fe, Co and Ni have spin, and no charge density wave is looked for, though a contact's free top layer can relax into one. The sheet can shift one thin slab's work function by up to about 0.3 eV.", "caution": "Some of these results are doubtful; see the notes after them.", "definitions": "The electron barrier is the sheet's conduction edge less the Fermi level, and the hole barrier the Fermi level less its valence edge. The spacing is between the two facing planes of atoms. The work of separation parts the two without letting either relax.", "free_sheet": {"structure": "quintuple layer", "lattice_A": [4.263, 4.263], "ionisation_energy_eV": 5.16, "electron_affinity_eV": 4.426}, "values": {"electron_barrier_eV": -0.315, "hole_barrier_eV": 1.049, "work_function_of_slab_underside_eV": 5.052, "vacuum_level_change_on_adding_sheet_eV": -0.753, "rigid_work_of_separation_J_per_m2": 1.184, "spacing_between_outer_planes_A": 2.31}, "cells": [{"contact_thickness": "5 planes", "contact_strains": [-0.0224, -0.0224], "area_A2": 15.74, "weight": 0.5, "values": {"electron_barrier_eV": -0.31, "hole_barrier_eV": 1.044, "work_function_of_slab_underside_eV": 5.055, "vacuum_level_change_on_adding_sheet_eV": -0.74, "rigid_work_of_separation_J_per_m2": 1.228, "spacing_between_outer_planes_A": 2.309}, "largest_force_eV_per_A": 0.024, "structure_from_learned_potential": {"cell_A": [[4.263, 0.0, 0.0], [-2.132, 3.692, 0.0], [0.0, 0.0, 32.132]], "symbols": ["Sb", "Sb", "Te", "Te", "Te", "Cu", "Cu", "Cu", "Cu", "Cu", "Cu", "Cu", "Cu", "Cu", "Cu", "Cu", "Cu", "Cu", "Cu", "Cu"], "positions_A": [[1.421, 2.454, 19.464], [1.421, 4.918, 23.436], [3.554, 3.69, 21.404], [1.421, 2.459, 25.132], [1.422, 4.92, 17.633], [0.002, -0.003, 15.316], [2.124, 1.23, 15.316], [-0.002, 2.468, 15.315], [1.421, 2.461, 13.242], [1.421, 0.0, 13.242], [-0.711, 1.231, 13.242], [0.711, 1.231, 11.162], [2.842, 2.461, 11.162], [0.711, 3.692, 11.162], [4.263, 0.0, 9.079], [2.132, 1.231, 9.079], [0.0, 2.461, 9.079], [1.421, 2.461, 7.0], [1.421, 0.0, 7.0], [-0.711, 1.231, 7.0]]}, "structure_after_dft": {"cell_A": [[4.263, 0.0, 0.0], [-2.132, 3.692, 0.0], [0.0, 0.0, 32.132]], "symbols": ["Sb", "Sb", "Te", "Te", "Te", "Cu", "Cu", "Cu", "Cu", "Cu", "Cu", "Cu", "Cu", "Cu", "Cu", "Cu", "Cu", "Cu", "Cu", "Cu"], "positions_A": [[1.422, 2.458, 19.466], [1.421, 4.92, 23.445], [3.554, 3.69, 21.446], [1.422, 2.458, 25.154], [1.422, 4.92, 17.622], [0.008, -0.006, 15.313], [2.123, 1.227, 15.313], [0.002, 2.471, 15.314], [1.421, 2.461, 13.238], [1.421, 0.0, 13.238], [-0.711, 1.231, 13.238], [0.711, 1.231, 11.154], [2.842, 2.461, 11.154], [0.711, 3.692, 11.154], [4.263, 0.0, 9.071], [2.132, 1.231, 9.071], [0.0, 2.461, 9.071], [1.421, 2.461, 6.998], [1.421, 0.0, 6.998], [-0.711, 1.231, 6.998]]}}, {"contact_thickness": "6 planes", "contact_strains": [-0.0224, -0.0224], "area_A2": 15.74, "weight": 0.5, "values": {"electron_barrier_eV": -0.32, "hole_barrier_eV": 1.054, "work_function_of_slab_underside_eV": 5.049, "vacuum_level_change_on_adding_sheet_eV": -0.766, "rigid_work_of_separation_J_per_m2": 1.141, "spacing_between_outer_planes_A": 2.312}, "largest_force_eV_per_A": 0.01, "structure_from_learned_potential": {"cell_A": [[4.263, 0.0, 0.0], [-2.132, 3.692, 0.0], [0.0, 0.0, 34.223]], "symbols": ["Sb", "Sb", "Te", "Te", "Te", "Cu", "Cu", "Cu", "Cu", "Cu", "Cu", "Cu", "Cu", "Cu", "Cu", "Cu", "Cu", "Cu", "Cu", "Cu", "Cu", "Cu", "Cu"], "positions_A": [[1.416, 2.459, 21.559], [1.418, 4.924, 25.527], [3.55, 3.696, 23.497], [1.418, 2.466, 27.223], [1.418, 4.924, 19.728], [0.003, -0.002, 17.412], [2.125, 1.23, 17.412], [-0.001, 2.469, 17.411], [1.421, 2.461, 15.337], [1.421, 0.0, 15.337], [-0.711, 1.231, 15.337], [0.711, 1.231, 13.253], [2.842, 2.461, 13.253], [0.711, 3.692, 13.253], [4.263, 0.0, 11.164], [2.132, 1.231, 11.164], [0.0, 2.461, 11.164], [1.421, 2.461, 9.079], [1.421, 0.0, 9.079], [-0.711, 1.231, 9.079], [0.711, 1.231, 7.0], [2.842, 2.461, 7.0], [0.711, 3.692, 7.0]]}, "structure_after_dft": {"cell_A": [[4.263, 0.0, 0.0], [-2.132, 3.692, 0.0], [0.0, 0.0, 34.223]], "symbols": ["Sb", "Sb", "Te", "Te", "Te", "Cu", "Cu", "Cu", "Cu", "Cu", "Cu", "Cu", "Cu", "Cu", "Cu", "Cu", "Cu", "Cu", "Cu", "Cu", "Cu", "Cu", "Cu"], "positions_A": [[1.418, 2.463, 21.566], [1.418, 4.924, 25.544], [3.55, 3.694, 23.534], [1.418, 2.463, 27.242], [1.419, 4.924, 19.725], [0.007, -0.006, 17.413], [2.123, 1.227, 17.412], [0.001, 2.471, 17.413], [1.421, 2.461, 15.334], [1.421, 0.0, 15.334], [-0.711, 1.231, 15.334], [0.711, 1.231, 13.249], [2.842, 2.461, 13.249], [0.711, 3.692, 13.249], [4.263, 0.0, 11.157], [2.132, 1.231, 11.157], [0.0, 2.461, 11.157], [1.421, 2.461, 9.072], [1.421, 0.0, 9.072], [-0.711, 1.231, 9.072], [0.711, 1.231, 6.994], [2.842, 2.461, 6.994], [0.711, 3.692, 6.994]]}}], "notes_on_the_results": {"notes": ["in the slab's own method the sheet's conduction edge lies at −0.08 eV from the Fermi level, so with 0.1 eV of smearing electrons enter that band and hold the Fermi level there; the electron barrier uses HSE06's edge with its spin–orbit shift, which lies at −0.23 eV from that one", "a negative electron barrier means that there is none, and its size is overstated, by up to 0.23 eV, since in the slab's own method, which has no spin–orbit coupling, that band begins to fill so much later", "the sheet is chemically bound, by over 1 J/m², so mixed states may lie in its gap, and the barriers only say where the free sheet's edges would lie"]}, "run_times": ["starting structure from the learned potential PET-MAD, 2 runs (20 to 23 atoms): 23 to 27 s each on 16 vCPUs (AMD EPYC).", "r²SCAN+rVV10 relaxation in our DFT code, 2 runs (20 to 23 atoms): 59 to 64 s each on 16 vCPUs (AMD EPYC).", "r²SCAN+rVV10 single point in our DFT code, 2 runs (20 to 23 atoms): 70 to 101 s each on 16 vCPUs (AMD EPYC).", "r²SCAN+rVV10 single points on the whole and its two parts in our DFT code, 2 runs (20 to 23 atoms): 55 to 124 s each on 16 vCPUs (AMD EPYC)."]}